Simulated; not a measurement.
{"formula": "Cs4KMn3Br12", "space_group": "Im-3m", "property": "band gap", "method": {"name": "HSE06, without phonons or spin–orbit coupling", "program": "dft", "known_error": "In our tests HSE06 and r²SCAN disagreed on which magnets are half-metals, as on Co₂MnSi and Co₂FeSi, and we have no test of one spin's gap against measurement."}, "notes": ["HSE06 exaggerates a metal's splitting of the spins, and can make a half-metal of one that really has no such gap, or no moments.", "The calculation keeps the crystal's symmetry, so it could miss a gap that needs orbitals or charges to order, or atoms to pair.", "The remaining notes are on the crystal's structure and ground state.", "r²SCAN+U+rVV10 can choose the wrong magnetic order, or give one to a crystal that really has none."], "caution": "The crystal's structure or ground state is in some doubt; see the notes after the results.", "values": {"band_gap_eV": 0.0, "gap_of_one_spin_eV": 4.69, "sizes_of_the_largest_moments_within_atomic_spheres_μB": {"Mn": 4.35}}, "structure": {"cell": {"a": 10.975}, "sites": [["Cs", "8c", 0.25, 0.25, 0.25], ["K", "2a", 0, 0, 0], ["Mn", "6b", 0, 0.5, 0.5], ["Br", "12d", 0.25, 0, 0.5], ["Br", "12e", 0.2726, 0, 0]], "relaxed_in": "r²SCAN+U+rVV10 (U = 1.7 eV on Mn)", "starting_structure": "a calculated one from the Alexandria database"}, "ground_state": {"method": "r²SCAN+U+rVV10", "program": "dft", "energy_above_hull_meV_per_atom": 36, "band_gap_eV": 0.0, "magnetic_order": "ferromagnetic"}, "notes_on_the_results": {"notes": ["It is a half-metal in HSE06: the minority spin has a gap of 4.69 eV, with the Fermi level about 0.8 eV above the gap's lower edge.", "In r²SCAN+U+rVV10 it is a half-metal too.", "The remaining notes are on the crystal's structure and ground state.", "The ground state's Fermi level lies about 0.1 eV below a gap of about 3.2 eV, with 1 hole between them for every 20 atoms. A functional without exact exchange, or a high symmetry, can spread out a carrier that the real crystal traps.", "The crystal comes out as a metal with its U, which suits insulators: a U favours moments, and an order of charges or orbitals that would open a gap can be missed."]}, "run_times": {"this_property": ["HSE06 single point with band energies (20 atoms, 3×3×3 k-mesh, bands at 6 k-points, spin-polarised): 2.6 min on 16 vCPUs (Intel Xeon).", "HSE06 single point with band energies (20 atoms, 3×3×3 k-mesh, bands at 6 k-points, spin-polarised): 68 s on 32 vCPUs (Intel Xeon).", "PBEsol+U single point, 2 runs (20 atoms, 2×2×2 k-mesh, spin-polarised): 13 to 14 s each on 4 vCPUs (Intel Xeon).", "PBEsol+U search for the lowest filling of the orbitals (20 atoms, 2×2×2 k-mesh, spin-polarised, light settings): 16 s on 4 vCPUs (Intel Xeon).", "Together these used 81 vCPU-minutes."]}}